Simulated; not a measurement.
{"material": "amorphous Zr₀.₆Mg₀.₄O₁.₃₇N₀.₁₅ on InGaAs₂", "family": "amorphous insulators on silicon, germanium and other cubic channels", "design": {"channel": "InGaAs2", "host": "Zr", "guest": "Mg", "share": 0.4, "nitrogen": 0.1}, "what": "one periodic stack of amorphous Zr₀.₆Mg₀.₄O₁.₃₇N₀.₁₅ and InGaAs₂(001), with two interfaces", "formula": "Ga24In24Mg24Zr36As40N10O93", "method": "A stack is periodic, with two abrupt interfaces on InGaAs₂(001), and has no native oxide, interlayer, hydrogen or fixed charge. Both of the channel's faces end in Ga and In. The insulator has just enough extra anions to take the electrons of the faces' cut bonds. The channel is an unstrained, ordered cell of eight atoms, and not a random alloy. The insulator was melted and quenched between the faces by the learned potential PET-MAD, with every mass set to 25 u, under restraints that keep the channel whole, its back bonds free of anions, the anions apart and the film unpolarised. Then r²SCAN relaxed it for up to about eight steps at one k-point, with the channel's inner planes held, and lined up the two sides by the potentials at their atoms. The insulator's edges are medians over 6 cells of the glass alone, which PET-MAD quenched and r²SCAN relaxed. They are from PBE0 with 1/ε∞ of exact exchange, in one snapshot of PET-MAD's zero-point and 300 K vibrations. The channel's edges are HSE06's at r²SCAN's lattice, with the valence edge raised as spin–orbit coupling raises r²SCAN's. The code is our DFT code, but for the channel's lattice and spin–orbit shift and the glass's ε∞, which are VASP's.", "check_against_measurements": {"summary": "This method failed its check, against internal photoemission from one group on 12 channels and photoemission from seven groups on silicon. Between channels, a change in the insulator's conduction edge over the channel's valence edge was 0.68 eV off (root mean square), where 0.5 was allowed and predicting no change gives 0.70. A change of insulator was 0.69 eV off for electrons, against 0.64, and 0.87 for holes, against 0.92. Without silica, both were about twice as far off as predicting no change. Against internal photoemission, the conduction edges of insulators other than silica lay 0.5 eV too low on silicon, on average, and 0.5 eV too high on germanium. Barriers for holes were 0.7 eV too high on average, and Al₂O₃'s and HfO₂'s on silicon 0.9 to 2.3 eV too high. Nine of the alloy channels weren't compared, SiGe among them. The channel's gap, which the barrier for electrons subtracts, is unchecked, as are the density, the permittivity and the bonds.", "properties": {}}, "caveats": ["The potential feels no long-range field, and it sets where the ions near the interface end up, and so the interface's dipole. Melting eight pairs again in r²SCAN moved their mean barriers by up to 0.7 eV, and the standard errors leave that out.", "A stack has a gap if r²SCAN gives it over 0.3 eV at its one k-point. The others are averaged in, and the mean is unsound if they are the majority.", "By our own rule, a cell is partly crystallised if its cations' strongest Bragg peak is over half a perfect crystal's. Glassy ones have 0.15 to 0.4 of it, and some lie between.", "The hybrid's gaps of these glasses can miss those of real films by about 2 eV either way. Silica's is 9.9 eV against a measured 8.9 (Afanas'ev and Stesmans, 2000)."], "this_stack": {"electron_barrier_ev": 2.528, "hole_barrier_ev": 2.085, "r2scan_gap_at_one_k_point_ev": 1.397}, "mean_of_all_stacks": {"electron_barrier_ev": 2.414, "hole_barrier_ev": 2.2, "percent_with_a_gap": 100.0}, "partly_crystallised": false, "strongest_bragg_peak_of_the_cations": 0.214, "mean_atom_of_the_channel_faces": {"bonds_to_insulator_anions": 2.25, "bonds_to_insulator_cations": 0.125, "bonds_along_the_face": 0.0, "share_with_under_four_bonds": 0.062}, "largest_force_left_ev_angstrom": 0.222, "quench_ps": 14.1, "structure_from_learned_potential": {"lattice_angstrom": [[11.782, 0.0, 0.0], [0.0, 11.782, 0.0], [0.0, 0.0, 31.746]], "sites_fractional": [["Ga", 0.0184, 0.0242, 0.4667], ["In", 0.2066, 0.2287, 0.4648], ["Ga", 0.0325, 0.5238, 0.4607], ["In", 0.2401, 0.7414, 0.4764], ["Ga", 0.4699, 0.9833, 0.4605], ["In", 0.7658, 0.2923, 0.4781], ["Ga", 0.5088, 0.5508, 0.4676], ["In", 0.7349, 0.7416, 0.4651], ["As", 0.1123, 0.3741, 0.4143], ["As", 0.3793, 0.1375, 0.421], ["As", 0.1145, 0.8716, 0.4224], ["As", 0.3776, 0.6406, 0.4178], ["As", 0.6179, 0.3919, 0.4252], ["As", 0.8812, 0.1403, 0.4232], ["As", 0.6128, 0.877, 0.4158], ["As", 0.8909, 0.634, 0.4183], ["Ga", 0.9947, 0.2481, 0.3704], ["In", 0.2492, 0.9984, 0.3737], ["Ga", 0.0027, 0.7574, 0.3714], ["In", 0.2551, 0.5028, 0.3715], ["Ga", 0.5046, 0.257, 0.374], ["In", 0.7558, 0.0077, 0.3732], ["Ga", 0.5009, 0.7501, 0.37], ["In", 0.7542, 0.5016, 0.3725], ["As", 0.1151, 0.125, 0.3247], ["As", 0.385, 0.375, 0.3247], ["As", 0.1151, 0.625, 0.3247], ["As", 0.385, 0.875, 0.3247], ["As", 0.6151, 0.125, 0.3247], ["As", 0.885, 0.375, 0.3247], ["As", 0.6151, 0.625, 0.3247], ["As", 0.885, 0.875, 0.3247], ["Ga", 0.0, 0.0, 0.2783], ["In", 0.25, 0.25, 0.2783], ["Ga", 0.0, 0.5, 0.2783], ["In", 0.25, 0.75, 0.2783], ["Ga", 0.5, 0.0, 0.2783], ["In", 0.75, 0.25, 0.2783], ["Ga", 0.5, 0.5, 0.2783], ["In", 0.75, 0.75, 0.2783], ["As", 0.1151, 0.375, 0.2319], ["As", 0.385, 0.125, 0.2319], ["As", 0.1151, 0.875, 0.2319], ["As", 0.385, 0.625, 0.2319], ["As", 0.6151, 0.375, 0.2319], ["As", 0.885, 0.125, 0.2319], ["As", 0.6151, 0.875, 0.2319], ["As", 0.885, 0.625, 0.2319], ["Ga", 0.0, 0.25, 0.1856], ["In", 0.25, 0.0, 0.1856], ["Ga", 0.0, 0.75, 0.1856], ["In", 0.25, 0.5, 0.1856], ["Ga", 0.5, 0.25, 0.1856], ["In", 0.75, 0.0, 0.1856], ["Ga", 0.5, 0.75, 0.1856], ["In", 0.75, 0.5, 0.1856], ["As", 0.1151, 0.125, 0.1392], ["As", 0.385, 0.375, 0.1392], ["As", 0.1151, 0.625, 0.1392], ["As", 0.385, 0.875, 0.1392], ["As", 0.6151, 0.125, 0.1392], ["As", 0.885, 0.375, 0.1392], ["As", 0.6151, 0.625, 0.1392], ["As", 0.885, 0.875, 0.1392], ["Ga", 0.0038, 0.9997, 0.09], ["In", 0.2556, 0.2463, 0.0903], ["Ga", 0.0001, 0.4994, 0.0964], ["In", 0.2518, 0.7516, 0.0929], ["Ga", 0.5032, 0.9993, 0.0917], ["In", 0.7583, 0.2461, 0.0895], ["Ga", 0.4951, 0.506, 0.0923], ["In", 0.7423, 0.7603, 0.0921], ["As", 0.1169, 0.3888, 0.0473], ["As", 0.3942, 0.1227, 0.0408], ["As", 0.1392, 0.8886, 0.0452], ["As", 0.3875, 0.6383, 0.0407], ["As", 0.6214, 0.3959, 0.0462], ["As", 0.9035, 0.1315, 0.0397], ["As", 0.6247, 0.8933, 0.0411], ["As", 0.8927, 0.6314, 0.0527], ["Ga", 0.9928, 0.3102, 0.9934], ["In", 0.2713, 0.0029, 0.9825], ["Ga", 0.0176, 0.749, 0.0099], ["In", 0.2181, 0.5417, 0.0017], ["Ga", 0.5515, 0.2309, 0.0094], ["In", 0.7569, 0.0349, 0.9878], ["Ga", 0.4868, 0.788, 0.996], ["In", 0.7724, 0.5125, 0.0019], ["O", 0.6531, 0.3159, 0.6131], ["O", 0.8608, 0.1228, 0.9293], ["O", 0.984, 0.6583, 0.5785], ["O", 0.4097, 0.8974, 0.9635], ["O", 0.4861, 0.8042, 0.8708], ["O", 0.1605, 0.5771, 0.4894], ["Zr", 0.0179, 0.176, 0.7335], ["Zr", 0.2151, 0.23, 0.568], ["Zr", 0.0848, 0.6212, 0.6321], ["O", 0.6676, 0.037, 0.7679], ["O", 0.4376, 0.9551, 0.7965], ["Mg", 0.1292, 0.037, 0.8403], ["O", 0.3391, 0.3683, 0.7879], ["O", 0.2365, 0.23, 0.633], ["O", 0.9265, 0.6374, 0.6625], ["O", 0.0469, 0.3702, 0.8278], ["O", 0.5681, 0.8644, 0.6938], ["Zr", 0.6997, 0.1222, 0.6386], ["Mg", 0.3627, 0.1573, 0.669], ["O", 0.802, 0.393, 0.8902], ["O", 0.7477, 0.9796, 0.6643], ["Zr", 0.2337, 0.9663, 0.5388], ["O", 0.8936, 0.7564, 0.8933], ["O", 0.3324, 0.157, 0.8134], ["O", 0.3537, 0.9914, 0.6541], ["Zr", 0.9449, 0.6752, 0.7268], ["N", 0.2743, 0.8545, 0.7333], ["Mg", 0.7803, 0.2749, 0.9392], ["O", 0.1398, 0.1845, 0.8727], ["O", 0.5919, 0.5568, 0.7574], ["Zr", 0.0217, 0.8529, 0.921], ["O", 0.3639, 0.1338, 0.7298], ["O", 0.5839, 0.6757, 0.4938], ["O", 0.6673, 0.6306, 0.8631], ["Zr", 0.8394, 0.5476, 0.5508], ["O", 0.0042, 0.2253, 0.6744], ["Zr", 0.48, 0.8907, 0.6363], ["O", 0.3234, 0.9908, 0.883], ["O", 0.8347, 0.1494, 0.6005], ["Mg", 0.7994, 0.1291, 0.7838], ["Mg", 0.9733, 0.3619, 0.8831], ["Zr", 0.2881, 0.515, 0.5345], ["Zr", 0.9602, 0.8108, 0.5483], ["O", 0.0103, 0.7943, 0.7729], ["N", 0.6521, 0.785, 0.768], ["O", 0.7138, 0.9283, 0.9363], ["O", 0.0038, 0.9833, 0.879], ["Zr", 0.1872, 0.2871, 0.8091], ["O", 0.328, 0.5022, 0.6947], ["Mg", 0.2934, 0.5778, 0.8279], ["Zr", 0.3144, 0.8274, 0.8622], ["Zr", 0.297, 0.0181, 0.7673], ["O", 0.2299, 0.5665, 0.5927], ["O", 0.5603, 0.0505, 0.6105], ["Mg", 0.4407, 0.8086, 0.7638], ["Mg", 0.0064, 0.3516, 0.6345], ["O", 0.933, 0.9707, 0.5148], ["O", 0.1764, 0.3478, 0.5179], ["O", 0.3383, 0.7369, 0.808], ["O", 0.7757, 0.6073, 0.9461], ["Zr", 0.8385, 0.425, 0.7483], ["O", 0.2267, 0.4698, 0.9412], ["O", 0.1224, 0.0486, 0.5873], ["O", 0.4355, 0.3063, 0.655], ["O", 0.389, 0.2456, 0.8991], ["O", 0.7844, 0.1752, 0.8427], ["N", 0.1294, 0.4619, 0.6568], ["Mg", 0.9008, 0.804, 0.83], ["O", 0.1983, 0.9011, 0.816], ["Zr", 0.8277, 0.5743, 0.8877], ["O", 0.8308, 0.7187, 0.5215], ["O", 0.1392, 0.6317, 0.8394], ["O", 0.6041, 0.5331, 0.6701], ["Zr", 0.7587, 0.0358, 0.8792], ["Mg", 0.7772, 0.7756, 0.9447], ["N", 0.1252, 0.102, 0.5035], ["Zr", 0.2256, 0.3011, 0.9186], ["O", 0.1291, 0.8313, 0.5326], ["N", 0.5858, 0.0307, 0.8726], ["Zr", 0.1485, 0.4801, 0.7223], ["O", 0.1666, 0.7858, 0.9009], ["O", 0.9196, 0.8237, 0.9735], ["O", 0.2566, 0.3995, 0.8621], ["O", 0.5131, 0.3605, 0.7349], ["O", 0.5669, 0.2465, 0.5379], ["O", 0.0439, 0.254, 0.582], ["O", 0.8669, 0.6371, 0.8224], ["N", 0.547, 0.9737, 0.5124], ["O", 0.2483, 0.5723, 0.7668], ["Zr", 0.5056, 0.0978, 0.5518], ["O", 0.9138, 0.9032, 0.5961], ["Zr", 0.427, 0.5043, 0.7547], ["Mg", 0.5583, 0.6415, 0.6164], ["Mg", 0.6077, 0.9325, 0.8149], ["O", 0.6545, 0.1852, 0.9705], ["O", 0.1345, 0.3168, 0.7467], ["Mg", 0.0104, 0.3414, 0.5299], ["O", 0.4618, 0.5024, 0.6034], ["O", 0.3599, 0.8911, 0.5753], ["O", 0.5608, 0.7284, 0.9474], ["O", 0.1041, 0.6606, 0.9688], ["O", 0.1026, 0.0186, 0.6952], ["N", 0.9877, 0.5135, 0.7518], ["Mg", 0.8253, 0.8363, 0.6453], ["Zr", 0.7802, 0.5404, 0.6466], ["O", 0.7819, 0.9194, 0.8352], ["O", 0.7776, 0.4066, 0.6882], ["O", 0.7511, 0.4456, 0.8017], ["N", 0.3489, 0.6821, 0.5294], ["Zr", 0.483, 0.8031, 0.5303], ["O", 0.3355, 0.1174, 0.547], ["Zr", 0.9603, 0.0922, 0.5608], ["O", 0.339, 0.9048, 0.4887], ["O", 0.1202, 0.6648, 0.7093], ["Mg", 0.1074, 0.1218, 0.6456], ["O", 0.324, 0.3618, 0.5734], ["O", 0.8814, 0.231, 0.5254], ["Zr", 0.7155, 0.9265, 0.7271], ["O", 0.8836, 0.2629, 0.7586], ["O", 0.3306, 0.6446, 0.8888], ["Zr", 0.5109, 0.6392, 0.8948], ["O", 0.8688, 0.8334, 0.7076], ["O", 0.5122, 0.4698, 0.9023], ["Zr", 0.6126, 0.6832, 0.7098], ["Mg", 0.709, 0.3227, 0.841], ["Mg", 0.0153, 0.5349, 0.818], ["O", 0.4167, 0.7313, 0.642], ["O", 0.7256, 0.4116, 0.5307], ["Zr", 0.3137, 0.4207, 0.6354], ["Mg", 0.4436, 0.2401, 0.7703], ["Mg", 0.3004, 0.7286, 0.5925], ["O", 0.9393, 0.4719, 0.5042], ["N", 0.0432, 0.2933, 0.9371], ["O", 0.1879, 0.7603, 0.6394], ["O", 0.7832, 0.6099, 0.7335], ["O", 0.2176, 0.159, 0.9547], ["O", 0.0967, 0.9777, 0.9558], ["Zr", 0.0446, 0.1194, 0.925], ["O", 0.5409, 0.2714, 0.8298], ["N", 0.8867, 0.4488, 0.6012], ["Zr", 0.698, 0.6271, 0.7985], ["O", 0.6533, 0.1983, 0.6895], ["O", 0.455, 0.4668, 0.5134], ["O", 0.9026, 0.0454, 0.7477], ["Mg", 0.2181, 0.9068, 0.6745], ["O", 0.5605, 0.7947, 0.5849], ["Mg", 0.3113, 0.6857, 0.689], ["Zr", 0.4358, 0.3852, 0.8561], ["Mg", 0.797, 0.305, 0.5774], ["Zr", 0.5892, 0.3549, 0.6782], ["Zr", 0.1563, 0.6059, 0.9045], ["Zr", 0.4334, 0.1084, 0.8629], ["Zr", 0.5657, 0.4102, 0.5643], ["Mg", 0.9957, 0.925, 0.7299], ["O", 0.997, 0.5301, 0.8905], ["O", 0.687, 0.5587, 0.5874], ["O", 0.1305, 0.1174, 0.7843], ["O", 0.4543, 0.5352, 0.8228], ["O", 0.7097, 0.7108, 0.6531], ["O", 0.8485, 0.3638, 0.9839], ["Mg", 0.5437, 0.9031, 0.918], ["O", 0.4432, 0.6739, 0.727], ["Zr", 0.1882, 0.7518, 0.7737]]}, "structure_after_r2scan": {"lattice_angstrom": [[11.782, 0.0, 0.0], [0.0, 11.782, 0.0], [0.0, 0.0, 31.746]], "sites_fractional": [["Ga", 0.0097, 0.0137, 0.4669], ["In", 0.1909, 0.2178, 0.4656], ["Ga", 0.0147, 0.5065, 0.4603], ["In", 0.2241, 0.723, 0.4768], ["Ga", 0.4544, 0.9655, 0.4618], ["In", 0.7782, 0.3047, 0.4783], ["Ga", 0.5, 0.532, 0.4653], ["In", 0.7197, 0.7312, 0.465], ["As", 0.107, 0.3664, 0.4138], ["As", 0.3736, 0.1311, 0.424], ["As", 0.1079, 0.8638, 0.4225], ["As", 0.3717, 0.6346, 0.4177], ["As", 0.6176, 0.3835, 0.4251], ["As", 0.8786, 0.1391, 0.4236], ["As", 0.6045, 0.8716, 0.4161], ["As", 0.884, 0.6316, 0.4187], ["Ga", 0.9907, 0.2428, 0.3699], ["In", 0.2455, 0.9949, 0.3749], ["Ga", 0.9985, 0.753, 0.3712], ["In", 0.2504, 0.498, 0.3718], ["Ga", 0.4999, 0.2507, 0.3749], ["In", 0.7516, 0.004, 0.3743], ["Ga", 0.4957, 0.7449, 0.3699], ["In", 0.7501, 0.4985, 0.3728], ["As", 0.1151, 0.125, 0.3247], ["As", 0.385, 0.375, 0.3247], ["As", 0.1151, 0.625, 0.3247], ["As", 0.385, 0.875, 0.3247], ["As", 0.6151, 0.125, 0.3247], ["As", 0.885, 0.375, 0.3247], ["As", 0.6151, 0.625, 0.3247], ["As", 0.885, 0.875, 0.3247], ["Ga", 0.0, 0.0, 0.2783], ["In", 0.25, 0.25, 0.2783], ["Ga", 0.0, 0.5, 0.2783], ["In", 0.25, 0.75, 0.2783], ["Ga", 0.5, 0.0, 0.2783], ["In", 0.75, 0.25, 0.2783], ["Ga", 0.5, 0.5, 0.2783], ["In", 0.75, 0.75, 0.2783], ["As", 0.1151, 0.375, 0.2319], ["As", 0.385, 0.125, 0.2319], ["As", 0.1151, 0.875, 0.2319], ["As", 0.385, 0.625, 0.2319], ["As", 0.6151, 0.375, 0.2319], ["As", 0.885, 0.125, 0.2319], ["As", 0.6151, 0.875, 0.2319], ["As", 0.885, 0.625, 0.2319], ["Ga", 0.0, 0.25, 0.1856], ["In", 0.25, 0.0, 0.1856], ["Ga", 0.0, 0.75, 0.1856], ["In", 0.25, 0.5, 0.1856], ["Ga", 0.5, 0.25, 0.1856], ["In", 0.75, 0.0, 0.1856], ["Ga", 0.5, 0.75, 0.1856], ["In", 0.75, 0.5, 0.1856], ["As", 0.1151, 0.125, 0.1392], ["As", 0.385, 0.375, 0.1392], ["As", 0.1151, 0.625, 0.1392], ["As", 0.385, 0.875, 0.1392], ["As", 0.6151, 0.125, 0.1392], ["As", 0.885, 0.375, 0.1392], ["As", 0.6151, 0.625, 0.1392], ["As", 0.885, 0.875, 0.1392], ["Ga", 0.0047, 0.9975, 0.0897], ["In", 0.257, 0.2438, 0.0899], ["Ga", 0.0025, 0.4961, 0.0955], ["In", 0.2522, 0.7507, 0.0921], ["Ga", 0.5033, 0.9973, 0.0911], ["In", 0.7584, 0.2439, 0.0898], ["Ga", 0.4951, 0.5033, 0.0922], ["In", 0.7454, 0.7567, 0.0922], ["As", 0.1124, 0.3776, 0.0462], ["As", 0.3875, 0.113, 0.0401], ["As", 0.134, 0.8823, 0.0435], ["As", 0.3847, 0.6291, 0.0409], ["As", 0.6173, 0.3864, 0.0462], ["As", 0.8987, 0.1244, 0.0398], ["As", 0.6245, 0.8859, 0.0415], ["As", 0.8906, 0.6238, 0.0521], ["Ga", 0.9882, 0.2912, 0.9924], ["In", 0.2662, 0.986, 0.9796], ["Ga", 0.0149, 0.7387, 0.0081], ["In", 0.2141, 0.5306, 0.0011], ["Ga", 0.5459, 0.2206, 0.0096], ["In", 0.7547, 0.0214, 0.9869], ["Ga", 0.4876, 0.7754, 0.9977], ["In", 0.7713, 0.4978, 0.0029], ["O", 0.6303, 0.2875, 0.61], ["O", 0.8547, 0.1034, 0.9312], ["O", 0.9719, 0.6364, 0.5741], ["O", 0.4095, 0.8835, 0.9665], ["O", 0.4816, 0.7821, 0.8703], ["O", 0.1424, 0.5577, 0.4897], ["Zr", 0.0239, 0.1561, 0.7354], ["Zr", 0.2014, 0.2074, 0.5667], ["Zr", 0.0684, 0.5929, 0.6275], ["O", 0.6769, 0.0014, 0.7663], ["O", 0.4351, 0.9225, 0.796], ["Mg", 0.0703, 0.0117, 0.8261], ["O", 0.3371, 0.3399, 0.7889], ["O", 0.2233, 0.2086, 0.6319], ["O", 0.9187, 0.6318, 0.6615], ["O", 0.0419, 0.345, 0.827], ["O", 0.5375, 0.8373, 0.6967], ["Zr", 0.688, 0.0899, 0.6387], ["Mg", 0.3502, 0.1311, 0.6686], ["O", 0.7945, 0.371, 0.8896], ["O", 0.7357, 0.9502, 0.6658], ["Zr", 0.2191, 0.9447, 0.5393], ["O", 0.8837, 0.7309, 0.892], ["O", 0.3445, 0.1306, 0.8147], ["O", 0.3336, 0.9642, 0.6536], ["Zr", 0.9332, 0.6504, 0.7284], ["N", 0.26, 0.8315, 0.7349], ["Mg", 0.7753, 0.2575, 0.9399], ["O", 0.1322, 0.1612, 0.87], ["O", 0.5824, 0.5192, 0.7546], ["Zr", 0.0105, 0.834, 0.9179], ["O", 0.358, 0.1043, 0.7292], ["O", 0.571, 0.6574, 0.4927], ["O", 0.6567, 0.6019, 0.8638], ["Zr", 0.8208, 0.5344, 0.5519], ["O", 0.9957, 0.1999, 0.676], ["Zr", 0.4611, 0.8628, 0.6374], ["O", 0.3396, 0.9637, 0.8889], ["O", 0.8189, 0.1274, 0.6002], ["Mg", 0.8056, 0.0933, 0.7862], ["Mg", 0.9641, 0.3398, 0.8818], ["Zr", 0.2735, 0.4915, 0.5324], ["Zr", 0.9442, 0.7949, 0.547], ["O", 0.9976, 0.7623, 0.7766], ["N", 0.6419, 0.7449, 0.7679], ["O", 0.7065, 0.9105, 0.9369], ["O", 0.98, 0.9654, 0.8777], ["Zr", 0.1865, 0.2645, 0.8109], ["O", 0.3151, 0.4736, 0.6929], ["Mg", 0.2902, 0.5572, 0.8284], ["Zr", 0.306, 0.8112, 0.862], ["Zr", 0.2948, 0.9936, 0.7703], ["O", 0.2179, 0.5358, 0.5916], ["O", 0.5472, 0.0173, 0.612], ["Mg", 0.4279, 0.7812, 0.7622], ["Mg", 0.9891, 0.326, 0.6367], ["O", 0.9215, 0.9573, 0.514], ["O", 0.1554, 0.3342, 0.5208], ["O", 0.327, 0.7155, 0.8085], ["O", 0.7685, 0.5891, 0.9466], ["Zr", 0.8276, 0.3918, 0.7448], ["O", 0.2176, 0.4524, 0.9413], ["O", 0.1065, 0.0259, 0.5864], ["O", 0.4211, 0.2807, 0.6528], ["O", 0.3837, 0.2309, 0.902], ["O", 0.7863, 0.1495, 0.8433], ["N", 0.1126, 0.4393, 0.6566], ["Mg", 0.8809, 0.7719, 0.8289], ["O", 0.1867, 0.8862, 0.8172], ["Zr", 0.8198, 0.5524, 0.8886], ["O", 0.8163, 0.7021, 0.5199], ["O", 0.1317, 0.6062, 0.8382], ["O", 0.5953, 0.5086, 0.6673], ["Zr", 0.7559, 0.0114, 0.88], ["Mg", 0.7677, 0.7571, 0.9452], ["N", 0.1163, 0.0892, 0.5045], ["Zr", 0.218, 0.2856, 0.9184], ["O", 0.1138, 0.8114, 0.531], ["N", 0.5835, 0.0128, 0.8728], ["Zr", 0.1369, 0.4581, 0.7223], ["O", 0.1547, 0.7655, 0.8976], ["O", 0.9135, 0.8081, 0.9716], ["O", 0.2534, 0.3809, 0.8623], ["O", 0.5004, 0.3304, 0.7313], ["O", 0.5387, 0.2109, 0.5348], ["O", 0.0324, 0.231, 0.5843], ["O", 0.8507, 0.6054, 0.8215], ["N", 0.5331, 0.9431, 0.5129], ["O", 0.2413, 0.5413, 0.7676], ["Zr", 0.489, 0.0626, 0.5535], ["O", 0.8997, 0.8774, 0.5967], ["Zr", 0.4154, 0.4721, 0.7535], ["Mg", 0.5435, 0.6137, 0.6154], ["Mg", 0.5997, 0.9025, 0.8174], ["O", 0.6498, 0.1721, 0.972], ["O", 0.1299, 0.2968, 0.7471], ["Mg", 0.9914, 0.3389, 0.5386], ["O", 0.4527, 0.476, 0.6004], ["O", 0.3439, 0.8667, 0.5756], ["O", 0.5568, 0.7121, 0.949], ["O", 0.1007, 0.6472, 0.9682], ["O", 0.0843, 0.9964, 0.6967], ["N", 0.9747, 0.4853, 0.7506], ["Mg", 0.824, 0.8105, 0.6483], ["Zr", 0.7728, 0.5284, 0.6499], ["O", 0.7695, 0.8917, 0.8367], ["O", 0.7707, 0.3778, 0.6833], ["O", 0.7422, 0.4123, 0.7986], ["N", 0.332, 0.6593, 0.529], ["Zr", 0.4688, 0.7761, 0.53], ["O", 0.3212, 0.0913, 0.5492], ["Zr", 0.9458, 0.0797, 0.5599], ["O", 0.3237, 0.8871, 0.4884], ["O", 0.109, 0.643, 0.7147], ["Mg", 0.0935, 0.0973, 0.645], ["O", 0.3214, 0.3334, 0.5705], ["O", 0.8697, 0.22, 0.5276], ["Zr", 0.6919, 0.884, 0.7255], ["O", 0.8732, 0.2274, 0.7539], ["O", 0.3228, 0.6271, 0.889], ["Zr", 0.5038, 0.6232, 0.8971], ["O", 0.8596, 0.8173, 0.7129], ["O", 0.5, 0.4541, 0.9048], ["Zr", 0.5952, 0.6492, 0.7105], ["Mg", 0.7076, 0.2946, 0.8408], ["Mg", 0.0055, 0.5086, 0.8173], ["O", 0.4003, 0.702, 0.6418], ["O", 0.6974, 0.3972, 0.5342], ["Zr", 0.2974, 0.3934, 0.6342], ["Mg", 0.4374, 0.2124, 0.7689], ["Mg", 0.2856, 0.7031, 0.5923], ["O", 0.9091, 0.443, 0.4992], ["N", 0.0368, 0.2733, 0.9355], ["O", 0.1711, 0.7281, 0.6398], ["O", 0.7747, 0.5733, 0.7274], ["O", 0.2091, 0.1411, 0.9536], ["O", 0.0951, 0.9553, 0.9511], ["Zr", 0.0419, 0.0996, 0.9216], ["O", 0.5416, 0.2535, 0.8341], ["N", 0.8826, 0.4282, 0.5988], ["Zr", 0.6802, 0.5875, 0.7995], ["O", 0.6399, 0.1737, 0.6873], ["O", 0.4359, 0.4442, 0.5085], ["O", 0.9517, 0.0214, 0.7746], ["Mg", 0.2003, 0.8816, 0.6768], ["O", 0.542, 0.767, 0.5852], ["Mg", 0.2955, 0.6579, 0.6889], ["Zr", 0.4342, 0.3666, 0.8579], ["Mg", 0.7765, 0.287, 0.5786], ["Zr", 0.5771, 0.3289, 0.6741], ["Zr", 0.1478, 0.587, 0.9032], ["Zr", 0.4332, 0.0932, 0.8668], ["Zr", 0.5317, 0.3677, 0.5598], ["Mg", 0.9878, 0.902, 0.7365], ["O", 0.9893, 0.5075, 0.8897], ["O", 0.6982, 0.5692, 0.5928], ["O", 0.1487, 0.1055, 0.7827], ["O", 0.4519, 0.5126, 0.8216], ["O", 0.6974, 0.699, 0.6606], ["O", 0.8465, 0.3509, 0.9829], ["Mg", 0.5312, 0.8881, 0.9177], ["O", 0.4265, 0.6424, 0.7275], ["Zr", 0.1769, 0.7256, 0.7751]]}, "definitions": "The barrier for holes is the channel's valence edge less the insulator's, and that for electrons is the insulator's conduction edge less the channel's. By our own rule, the glass's valence edge passes over one filled level for every 20 anions, which in oxides usually puts it 0.2 to 0.7 eV under the highest, and with nitrogen can put it further. Its conduction edge passes over up to as many empty levels that are spread over fewer than ten atoms.", "run_times": ["r²SCAN and HSE06 on the channel's crystal in our DFT code (8 atoms): 279 s on 16 vCPUs (AMD EPYC).", "melt, quench and vibrations of the glass with PET-MAD, 6 runs (109 atoms): 969 to 1,098 s each on 4 vCPUs (Intel Xeon).", "r²SCAN relaxation of the glass in our DFT code, 6 runs (109 atoms): 241 to 505 s each on 16 vCPUs (AMD EPYC, Intel Xeon).", "levels of the glass in our DFT code, once with HSE06 and twice with dielectric-dependent PBE0, 6 runs (109 atoms): 255 to 467 s each on 16 vCPUs (AMD EPYC, Intel Xeon).", "melt and quench of the insulator on the channel with PET-MAD, 10 runs (251 atoms): 549 to 1,297 s each on 16 vCPUs (AMD EPYC, Intel Xeon).", "r²SCAN relaxation of the stack in our DFT code, 10 runs (251 atoms): 328 to 954 s each on 16 vCPUs (AMD EPYC, Intel Xeon)."]}